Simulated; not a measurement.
{"formula": "Co3IrSe8", "space_group": "C2/m", "property": "Mössbauer parameters", "of": {"nucleus": "193Ir"}, "method": {"name": "r²SCAN+rVV10", "program": "dft", "known_error": "These runs use's own PAW data, which differ from the ground state's."}, "notes": ["Spin–orbit coupling is left out, which can move the gradients at and beside Ir. In our tests it moved some heavy elements' by next to nothing, and Bi's in Bi₂Se₃ by over half."], "values": {"sites": {"Ir": {"isomer_shift_mm_per_s": -0.27, "quadrupole_splitting_mm_per_s": 0.26, "Vzz_1e21_V_per_m2": 1.54, "asymmetry": 0.68, "Vzz_axis": "at 64° to its shortest bond (to Se)"}}}, "structure": {"cell": {"a": 10.288, "b": 7.029, "c": 7.972, "beta": 130.39}, "sites": [["Co", "2a", 0, 0, 0], ["Co", "4f", 0.25, 0.25, 0.5], ["Ir", "2b", 0, 0.5, 0], ["Se", "4i", 0.0471, 0, 0.3329], ["Se", "4i", 0.4511, 0, 0.6553], ["Se", "8j", 0.2116, 0.2414, 0.1727]], "relaxed_in": "r²SCAN+rVV10", "starting_structure": "a calculated one from the Alexandria database"}, "ground_state": {"method": "r²SCAN+rVV10", "program": "dft", "energy_above_hull_meV_per_atom": 75, "magnetic_order": "none"}, "notes_on_the_results": {"notes": ["The parameters are for atoms at rest. Velocities are for the γ ray of 73 keV. The splitting has the sign of eQVzz, for the ground level's tabulated quadrupole moment Q of +751 mb (Stone, IAEA, INDC(NDS)-0833, 2021).", "At Ir, a coarser mesh of k-points changes the quadrupole splitting by 0.04 mm/s.", "By Löwdin's projections in the DFT code, Ir's d orbitals hold 7.88 electrons, and dxy + dx²−y² − (dxz + dyz)/2 − dz² is −0.02, with z along the axis of Vzz. These counts move charge from anions to cations, so they compare only between sites with like neighbours, and to about 0.03 electron. A positive imbalance makes Vzz more positive, but uneven p orbitals, which aren't counted, often outweigh it.", "The isomer shift is against Ir metal, from the density at the nucleus by a straight line that is fitted to the measured shifts of 7 sites. So few sites make the known error itself unsure, and five of them are complex ions, which we calculated in salts of our own choice."]}, "run_times": {"this_property": ["r²SCAN+rVV10 single point with electric field gradients (12 atoms, 900 k-points): 33 s on 16 vCPUs (Intel Xeon).", "r²SCAN+rVV10 single point with electric field gradients on a coarser k-mesh as a check (12 atoms, 392 k-points): 2.5 min on 4 vCPUs (Intel Xeon).", "r²SCAN+rVV10 single point (12 atoms, 392 k-points): 26 s on 16 vCPUs (Intel Xeon).", "Together these used 26 vCPU-minutes."]}}